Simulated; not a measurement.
{"formula": "LaBiSe", "space_group": "P4/nmm", "property": "orbital make-up of the electronic states", "method": {"name": "r²SCAN+rVV10, with Löwdin's projections of the states", "program": "our DFT code", "known_error": "In our tests on 61 crystals, our DFT code and VASP agreed within 0.05 eV on a centre and 1 point on a share nine times in ten, but another choice of orbitals often changes a share by 10 to 60% of itself, and typically moves a centre by 0.1 eV, or by 0.3 for an early metal's d and 0.7 for a metal's p."}, "notes": ["Our DFT code projects the states on free atoms' orbitals, made orthogonal by Löwdin's method, and our own script averages over energy, so counts and shares are approximate.", "A shell's centre is the mean energy of the middle 80% of its filled states, over all its element's atoms, and its marks are the means around their 10% and 90% points. Its count includes its share of the bonds, so a formally empty shell has one too.", "Energies are from the Fermi level, and states are counted down to −12 eV, or −17 for La 5d, Bi 6s, Bi 6p and Se 4p. A shell may have gaps between its marks, so its centre is a mean and needn't be a level. Weight in a distant band can pull a mark far out, and the centre too.", "Densities of states are of both spins, and are converged to about 5%, except beside narrow peaks and in dips. Those at the Fermi level are averaged over about 0.1 eV, so beside a steep edge they take in its tail.", "The rest of the states lies in shells that aren't named, such as most elements' outer s, or in no orbital, as between the atoms. Most metals' empty p shells aren't projected on, so their neighbours' counts and shares take in part of that weight.", "The d shell of La is wide enough to take in part of the neighbours' states, so its weight in the filled states and at the Fermi level can be too high.", "The f shell of La is empty in the free atom, so its count is mixed in from other states, and its weight in the filled states and at the Fermi level depends much on the projection.", "These states are calculated without spin–orbit coupling, which would split Bi 6p and Se 4p."], "structure": {"origin_choice": 2, "cell": {"a": 4.349, "c": 9.292}, "sites": [["La", "2c", 0.25, 0.25, 0.3039], ["Bi", "2a", 0.75, 0.25, 0], ["Se", "2c", 0.25, 0.25, 0.6303]], "relaxed_in": "r²SCAN+rVV10", "starting_structure": "a calculated one, made by putting other elements into a structure from the Materials Project or the Crystallography Open Database and relaxing it with the learned potential PET-OMat"}, "values": {"filled_shells": {"La 5d": {"electrons_per_atom": 1.9, "centre_eV": null, "lower_mark_eV": null, "upper_mark_eV": -0.8}, "La 4f": {"electrons_per_atom": 0.2, "centre_eV": -1.81, "lower_mark_eV": -3.4, "upper_mark_eV": -0.6}, "Bi 6s": {"electrons_per_atom": 1.7, "centre_eV": -10.73, "lower_mark_eV": -12.6, "upper_mark_eV": -6.2}, "Bi 6p": {"electrons_per_atom": 3.3, "centre_eV": -2.47, "lower_mark_eV": null, "upper_mark_eV": -0.7}, "Se 4p": {"electrons_per_atom": 4.6, "centre_eV": -2.91, "lower_mark_eV": -4.0, "upper_mark_eV": -1.6}}, "states_at_the_fermi_level_per_eV_per_atom": 0.057, "mean_states_per_eV_per_atom_in_ranges_from_the_fermi_level": {"−1.5 to 0 eV": 0.47, "−0.3 to 0 eV": 0.085, "0 to 0.3 eV": 0.045, "0 to 1.5 eV": 0.2}, "shares_at_the_fermi_level_percent": {"Bi 6p": 68, "La 5d": 14, "Bi 6s": 7, "La 4f": 5, "Se 4p": 3, "the rest": 3}, "states_at_the_fermi_level_per_eV_per_atom_of_its_element": {"La 5d": 0.024, "La 4f": 0.009, "Bi 6s": 0.013, "Bi 6p": 0.12, "Se 4p": 0.005}}, "ground_state": {"method": "r²SCAN+rVV10", "program": "our DFT code", "energy_above_hull_meV_per_atom": 0, "magnetic_order": "none"}, "notes_on_the_results": {"notes": ["Part of La 5d lies far down, among the s bands, which pull its lower mark down to −9.9 eV, and can pull its centre too, which comes out at −3.10 eV, so neither is given as a value.", "Part of Bi 6p lies far down, among the s bands, which pull its lower mark down to −6.6 eV, so that isn't given as a value.", "Within 1.5 eV of the Fermi level the density of states, per eV and atom and averaged over about 0.1 eV, is highest (0.69) at −1.20 eV. Within 1.5 eV of the Fermi level it is lowest (0.026) at +0.05 eV.", "The remaining notes are on the crystal's structure and ground state.", "Spin–orbit coupling takes the ground state's density of states at the Fermi level from 0.06 to 0.08 per eV per atom."]}, "run_times": {"this_property": ["Our DFT code, r²SCAN+rVV10 single point with density of states (6 atoms, 196 k-points, 1,575-point k-mesh for the density of states): 11 s on 16 vCPUs (AMD EPYC)."]}}